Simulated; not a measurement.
{"formula": "Li2Cu2F5", "space_group": "P-1", "property": "magnetic ground state among collinear orders", "method": {"name": "r²SCAN+U (U = 3 eV on Cu)", "program": "dft", "known_error": "It can choose the wrong order, or give one to a crystal that really has none, and on three antiferromagnets of divalent Cu in our tests, r²SCAN with a U made the strongest coupling 1.3 to 1.9 times the measured one. Its competing phases and elements may have used any of our builds. Put on one zero, their energies agreed within 0.13 meV per atom in nine of ten, but about one magnetic run in fifty ended in another state."}, "notes": ["The moments are spins alone, and a site's is that within a sphere whose radius is about 0.4 of its atom's shortest bond.", "A label such as Cu2 counts that element's sites, in the structure's order.", "In our tests on five chlorides and bromides, the gap in r²SCAN with a U was up to 1.5 eV too narrow. We have tested no fluoride, whose gap may be several eV too narrow.", "With a U, an order of the d orbitals can distort a crystal far more than it really does."], "caution": "Some of these results are doubtful; see the notes after them.", "structure": {"cell": {"a": 2.933, "b": 6.81, "c": 9.377, "alpha": 93.74, "beta": 91.87, "gamma": 96.61}, "sites": [["Li", "2i", 0.1295, 0.1531, 0.1636], ["Li", "2i", 0.2563, 0.5948, 0.6235], ["Cu", "2i", 0.3284, 0.1021, 0.6038], ["Cu", "2i", 0.3383, 0.6192, 0.0969], ["F", "2i", 0.0138, 0.1973, 0.7786], ["F", "2i", 0.2483, 0.3321, 0.5165], ["F", "2i", 0.2564, 0.4397, 0.2364], ["F", "2i", 0.3655, 0.8733, 0.6919], ["F", "2i", 0.3761, 0.7981, 0.9607]], "relaxed_in": "r²SCAN+U (U = 3 eV on Cu)", "starting_structure": "a calculated one from the Alexandria database"}, "values": {"magnetic_order": "antiferromagnetic", "net_moment_μB_per_formula_unit": 0.0, "site_moments_μB": {"Cu2": [0.51, -0.51], "Cu1": [0.49, -0.49], "F5": [0.04, -0.04], "F4": [0.04, -0.04], "F2": [0.03, -0.03], "F3": [0.03, -0.03]}}, "ground_state": {"method": "r²SCAN+U", "program": "dft", "energy_above_hull_meV_per_atom": 104}, "notes_on_the_results": {"notes": ["By their coarse meshes of k-points, the list's energies can be several meV off.", "The crystal's relaxation began in space group P2_1/m with 18 atoms in the primitive cell, and didn't keep that symmetry.", "Another structure of this formula, one from the Materials Project in space group Pna2_1, lies 28 meV per atom below the crystal.", "The lowest calculated mixture of competing phases rests on the fitted energy of Cu, with which that metal's compounds are usually off by 0.1 eV for each of its atoms, and seldom by over 0.3. Alloys and other metal-rich compounds of Cu are left out in r²SCAN+U, and one of them might lower the mixture.", "Spins are parallel out to 2.63 Å, and opposed in all of the Cu1–Cu1 pairs at 2.87 Å and in all of the Cu2–Cu2 pairs at 2.92 Å. The spins form (1 −1 1) layers 0.9 to 1.7 Å apart, two up and two down. The pairs that F bridges at over 140° are Cu–F–Cu at 3.98 Å (157°), all opposed.", "This is the lowest state found from 36 collinear starts. The list's distances and energies, per Cu, are from rougher runs with fewer k-points, on one structure from earlier in the search, far from the final one. With the two compared states relaxed and with the full k-points, this state lies 4.8 meV per Cu below parallel spins. The list leaves out further states, from +7.2 up. In the list, the states at 0, +0.2, +6.8 and +113 are metals.", "This order ends lower than in the list, after a relaxation that strains the crystal by up to 6.4% and shifts atoms by up to 0.70 Å.", "The electrons with a U may settle in several states, and this is the lowest that a search found in this cell. The orbitals with a U have less symmetry than the starting structure, and the atoms were free to follow."]}}